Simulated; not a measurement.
{"formula": "PuZr2F11", "space_group": "Ibam", "property": "magnetic ground state among collinear orders", "method": {"name": "r²SCAN", "program": "dft", "known_error": "On compounds of Ce, Yb and the actinides in our tests, it told rightly whether a magnet has a net moment or is an antiferromagnet in 29 of 41, and gave moments to 30 of 43 that have no magnetic order."}, "notes": ["The moments are spins alone, and a site's is that within a sphere whose radius is about 0.4 of its atom's shortest bond.", "A partly filled 5f shell has several states in r²SCAN, and a calculation can end in one that is up to 0.1 eV per atom above the lowest, with another gap and another ranking of the magnetic orders.", "The moments on plutonium are the spins alone, without the orbital moment, which opposes the spin and is usually as large or larger. The real moments on plutonium, and their order, may be quite different, or they may vanish. With five 5f electrons plutonium's real moment is about 1 μB at most, and with six it is zero, so a larger spin here doesn't mean a larger real moment.", "r²SCAN puts the filled 5f levels of plutonium too high and the empty ones too low, so the real gap may be much wider than r²SCAN's, as it was by 1.5 to 2 eV in our tests of three dioxides."], "caution": "Some of these results are doubtful; see the notes after them.", "values": {"magnetic_order": "ferromagnetic", "kind_of_order_is_decided_in_this_method": false, "net_moment_μB_per_formula_unit": 5.0, "magnetisation_T": 0.27, "site_moments_μB": {"Pu": 4.46}, "list_of_orders": [{"order": "parallel spins", "energy_meV_per_magnetic_atom": 0}, {"order": "spins opposed in all of the Pu–Pu pairs at 5.48 Å and all at 6.39 Å", "energy_meV_per_magnetic_atom": 0.0}, {"order": "spins opposed in half of the Pu–Pu pairs at 5.48 Å and half at 6.39 Å", "energy_meV_per_magnetic_atom": 0.1}, {"order": "spins opposed in all of the Pu–Pu pairs at 5.48 Å and half at 6.39 Å", "energy_meV_per_magnetic_atom": 0.1}]}, "structure": {"cell": {"a": 7.8, "b": 10.119, "c": 10.957}, "sites": [["Pu", "4a", 0, 0, 0.25], ["Zr", "8j", 0.1321, 0.3188, 0], ["F", "4d", 0.5, 0, 0], ["F", "8j", 0.1302, 0.7189, 0], ["F", "16k", 0.1026, 0.1833, 0.1362], ["F", "16k", 0.2367, 0.0794, 0.3698]], "relaxed_in": "r²SCAN", "starting_structure": "a calculated one from the Alexandria database"}, "ground_state": {"method": "r²SCAN", "program": "dft", "energy_above_hull_meV_per_atom": null}, "notes_on_the_results": {"notes": ["By their coarse meshes of k-points, the list's energies can be several meV off.", "The lowest orders that were compared lie within 1 meV per magnetic atom of each other, so in this method the crystal would order only below about 10 K, if at all, unless other pairs of spins couple more strongly.", "The magnetic order is undecided, since the lowest states are too close to rank with confidence. One of them has opposed spins and no net moment, and the values are for another.", "This is the lowest state found from nine collinear starts. The list's distances and energies, per Pu, are from rougher runs with fewer k-points, on the structure relaxed from parallel spins. With the full k-points, and relaxed only where that promised a gain, the best other state lies within 0.1 meV per Pu of it. The list leaves out further states.", "An order of the f orbitals shifts atoms by up to 0.02 Å, which is averaged out in the structure that is given.", "The f electrons can settle in several states here, and a plain start needn't reach the lowest. So after a first relaxation and search of the magnetic orders, the DFT code searched for it, on coarse settings and with no symmetry imposed. The r²SCAN structure and order were then found again, starting from that search's orbitals, which have less symmetry than the structure that is given, as the final ones may. A lower state may still exist, as in a larger cell. The starts and orders that this record tells of are the second search's. Each search of the orbitals was also tried with a negligible U, of 10⁻⁶ eV, which can change where it ends. The crystal isn't compared with competing phases, since their orbitals weren't searched in that way. The ground state wasn't run with spin–orbit coupling."]}}